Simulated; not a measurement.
{"formula": "Sr3Pd2Bi4", "space_group": "C2/m", "property": "plasma frequency and Fermi velocity", "method": {"name": "r²SCAN+rVV10", "program": "The DFT code and BoltzTraP2 26.3.1", "known_error": "In our tests on 28 metals, its plasma frequencies missed the measured ones by 13% in the median and were mostly too high, most of all in the magnets Fe and FeSn, at 1.7 and 2.6 times the measured."}, "notes": ["BoltzTraP2 interpolated the bands from 1640 irreducible k-points. The sums over the Fermi surface are at 300 K, without spin–orbit coupling. The plasma frequency is Drude's, unscreened. All electrons are taken to have one mean free path λ, which isn't calculated. Correlations that make electrons heavier are left out."], "structure": {"cell": {"a": 12.648, "b": 4.913, "c": 9.06, "beta": 100.85}, "sites": [["Sr", "2a", 0, 0, 0], ["Sr", "4i", 0.3502, 0, 0.3436], ["Pd", "4i", 0.4184, 0, 0.7286], ["Bi", "4i", 0.082, 0, 0.3888], ["Bi", "4i", 0.2739, 0, 0.909]], "relaxed_in": "r²SCAN+rVV10", "starting_structure": "a calculated one from the Alexandria database"}, "values": {"plasma_frequency_eV": 1.52, "rms_fermi_velocity_1e5_m_per_s": 3.62, "resistivity_times_mean_free_path_1e-16_ohm_m2": 87.9, "lowest_plasma_frequency_eV": 0.73, "highest_plasma_frequency_eV": 2.0, "resistivity_times_mean_free_path_along_best_axis_1e-16_ohm_m2": 55.9, "resistivity_times_mean_free_path_along_worst_axis_1e-16_ohm_m2": 297}, "ground_state": {"method": "r²SCAN+rVV10", "program": "dft", "energy_above_hull_meV_per_atom": 62, "magnetic_order": "none"}, "notes_on_the_results": {"notes": ["The plasma frequency is 2.00 eV along b, 1.55 at 15° from [10−1] and 0.73 at 4° from [101], with a root mean square of 1.52. On their own k-mesh, these sums have 0.21 states per eV and atom at the Fermi level.", "The resistivity times λ is 55.9 × 10⁻¹⁶ Ω m² along b, 77.8 at 13° from [10−1] and 297 at 6° from [101], with a harmonic mean of 87.9."]}, "run_times": {"this_property": ["r²SCAN+rVV10 single point with band energies, 7 runs (9 atoms, 192 k-points): from 12 s (bands at 218 k-points) to 50 s (bands at 1,640 k-points) on 16 vCPUs (AMD EPYC), summing to 2.6 min.", "BoltzTraP2, band interpolation and Boltzmann transport, 4 runs (9 atoms, 3 bands): from 3 s (86 irreducible k-points) to 11 s (1,640 irreducible k-points) on 4 vCPUs (AMD EPYC), summing to 20 s.", "Together these used 43 vCPU-minutes."]}}